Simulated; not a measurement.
{"formula": "RbCdZrF7", "space_group": "Cmcm", "property": "surface energy and band edges", "of": {"face": "(1 1 0)", "termination": "half a plane of Rb, with F at 0.16 Å beneath it as cut"}, "method": {"name": "r²SCAN on a slab, with HSE06 for the band edges that are marked so", "program": "dft", "known_error": "In our tests on ten faces, ionisation energies were on average 0.4 eV off in HSE06 and 0.8 in r²SCAN, and up to 1.1 and 1.7 too low (MgO), and seven faces' affinities 0.3 and 0.4 eV off on average, and up to 0.9 and 1.2; the surface energy is untested."}, "notes": ["The band edges are the crystal's own, and leave out the face's states in the gap.", "The cut leaves half of one plane on each side, and a face that ends in a whole plane can have very different values.", "The cut breaks 18.0 Rb–F (2.96 to 3.27 Å), 3.6 Cd–F (2.31 Å) and 3.6 Zr–F (2.11 Å) bonds per nm², for the two new faces together.", "The slab is bare and stoichiometric. A learned potential (PET-OMat) chose its cut and starting positions, from which r²SCAN relaxed it, with its middle held. A reconstruction may have been missed.", "The remaining notes are on the crystal's structure and ground state.", "The gap of a halide in r²SCAN is typically 25 to 35% too narrow, by our tests."], "caution": "Some of these results are doubtful; see the notes after them.", "structure": {"cell": {"a": 6.825, "b": 11.088, "c": 8.524}, "sites": [["Rb", "4a", 0, 0, 0], ["Cd", "4c", 0, 0.3082, 0.25], ["Zr", "4c", 0, 0.6939, 0.25], ["F", "4c", 0, 0.51, 0.25], ["F", "8f", 0, 0.2948, 0.5132], ["F", "8g", 0.1775, 0.8498, 0.25], ["F", "8g", 0.2047, 0.1419, 0.25]], "relaxed_in": "r²SCAN", "starting_structure": "a calculated one from the Materials Project", "slab": {"atoms": 60, "thickness_A": 17.4, "surface_cell": {"a": 6.51, "b": 8.52, "gamma": 90.0}}}, "values": {"surface_energy_J_per_m2": 0.44, "ionisation_energy_eV": 8.46, "electron_affinity_eV": 2.33, "ionisation_energy_hse06_eV": 9.59, "electron_affinity_hse06_eV": 2.05, "gap_at_face_eV": 5.46, "filled_surface_states_above_valence_top_eV": 0.66, "tensile_surface_stress_averaged_over_directions_N_per_m": 0.1, "outer_atoms_move_out_from_slab_middle_A": {"Rb": -0.31}}, "ground_state": {"method": "r²SCAN", "program": "dft", "energy_above_hull_meV_per_atom": 2, "magnetic_order": "none"}, "notes_on_the_results": {"notes": ["Relaxing moves F atoms by up to 1.0 Å, so the values are of a face that has rearranged, and may no longer end as it was cut.", "The gap is wider than any in our tests, so the band edges may be off by more than in those."]}, "run_times": {"this_property": ["The learned potential PET-OMat, first guess at the structure, which DFT may not use (20 atoms): 11 s on 4 vCPUs (Intel Xeon).", "The learned potential PET-OMat, screening and relaxations of candidate slabs, 3 runs (at most 128 atoms): from 2.1 min (1 face) to 13 min (14 faces) on 16 vCPUs (AMD EPYC), summing to 18 min.", "r²SCAN relaxation in a fixed cell, 5 runs (6 k-points, cell with vacuum): from 27 s (40 atoms, 6 steps) to 77 s (80 atoms, 8 steps) on 16 vCPUs (AMD EPYC), summing to 3.6 min.", "r²SCAN single point, 5 runs: from 14 s (20 atoms, 45 k-points) to 49 s (40 atoms, 9 k-points, cell with vacuum) on 4 vCPUs (AMD EPYC), summing to 2.4 min.", "r²SCAN single point, 5 runs: from 9 s (40 atoms, 24 k-points) to 31 s (60 atoms, 12 k-points, cell with vacuum) on 16 vCPUs (AMD EPYC), summing to 99 s.", "r²SCAN single point with band energies, 2 runs (60 atoms, bands at 16 k-points, cell with vacuum): 36 s (9 k-points) and 45 s (12 k-points) on 16 vCPUs (AMD EPYC).", "r²SCAN single point with band energies, 2 runs (20 atoms, bands at 1 k-point): 9 s (3×3×3 k-mesh) and 9 s (24 k-points) on 4 vCPUs (AMD EPYC).", "HSE06 single point, 3 runs: from 11 s (20 atoms, 3×3×3 k-mesh) to 53 s (40 atoms, 4 k-points, cell with vacuum) on 16 vCPUs (AMD EPYC), summing to 1.8 min.", "Together these used 7.2 vCPU-hours.", "These runs were for 3 cuts of its faces together."]}}